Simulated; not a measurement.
{"formula": "Ca3GeO", "space_group": "Pm-3m", "property": "phonon-limited carrier mobility", "of": {"carriers": "holes"}, "method": {"name": "An attempt at the Boltzmann equation with all phonons and electron–phonon matrix elements in PBEsol at the structure given", "program": "ABINIT 10.8.3"}, "notes": ["The remaining notes are on the crystal's structure and ground state.", "A measured crystal that otherwise matches it is reported with a distortion to a lower symmetry, which the calculated one lacks."], "caution": "Some of these results are doubtful; see the notes after them.", "values": {"drift_mobility_300K_cm2_per_V_s": null}, "structure": {"cell": {"a": 4.704}, "sites": [["Ca", "3c", 0, 0.5, 0.5], ["Ge", "1a", 0, 0, 0], ["O", "1b", 0.5, 0.5, 0.5]], "relaxed_in": "r²SCAN", "starting_structure": "a calculated one from the Materials Project"}, "ground_state": {"method": "r²SCAN", "program": "our DFT code", "energy_above_hull_meV_per_atom": 0, "magnetic_order": "none"}, "notes_on_the_results": {"notes": ["No value is given, since we calculate the scattering in PBEsol, in which this crystal's valence and conduction bands overlap or lie under 0.1 eV apart, or else meet once spin–orbit coupling is added.", "The remaining notes are on the crystal's structure and ground state.", "In r²SCAN, a gap as narrow as this crystal's is often half the real one, or less."], "on_the_method": {"known_error": "It leaves out defects, dopants, polarons and two-phonon scattering, and our tests, in which ten mobilities came out 0.7 to 3.2 times those measured, had no run that failed a check, as this one did."}}, "run_times": {"this_property": ["ABINIT, PBEsol search for band valleys with its ground state (5 atoms): 83 s on 32 vCPUs (AMD EPYC)."]}}